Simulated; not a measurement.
{"title": "H₂O forming from OH and a neighbouring OH, on bare amorphous Al₂O₃ (after 2 HCl)", "sort": "an anion's removal by a neighbour's proton", "process": "chemical etching, by neutral molecules or atoms in a vacuum, with no ions, light or solvent", "equation": "*OH + *OH → *O + H₂O(g)", "notation": "A star marks an atom that is bound to the rest of the solid, a dot a dangling bond, and (g) one molecule or atom in the gas.", "surface": "bare amorphous Al₂O₃. The surface had already been through *Al + *O + HCl(g) → *Al–Cl + *O–H. Then came *Al + *O + HCl(g) → *Al–Cl + *O–H. Each earlier step gave the lowest such product that a search found, whatever its barrier.", "series": [{"series": "An anion takes a neighbour's proton and leaves (the earlier steps: 2 × HCl)", "what_changes": "the surface and its site", "here": "bare amorphous Al₂O₃; OH"}], "method": {"slab": "The slab was cut from a glass that the learned potential PET-MAD-S 1.6 quenched from the melt, and that r²SCAN+rVV10 relaxed to zero stress. Its lower part is held, and carries three split water molecules. That potential placed the water, and annealed the slab, and r²SCAN+rVV10 then chose among several forms. For this record DFT relaxed all but the 52 held atoms of the slab's 103 (Al₃₆H₈O₅₇Cl₂), in a periodic cell of 10.36 by 10.70 Å at 90° (1.11 nm²) that is 25 Å high. The cell's sides and the held atoms' places were set beforehand, with our DFT code, another plane-wave PAW code.", "dft": "Plane-wave PAW DFT in VASP 6.6.1, with a cutoff of 500 eV, the Γ point alone, Gaussian smearing of 0.01 eV and a dipole correction. Each gas is one molecule in a box, at the same cutoff. The PAW datasets are VASP's Al, Cl_h, H_GW and O_GW_new, whose projectors are applied in real space on slabs. Structures were converged on r²SCAN+rVV10's own forces, to 0.03 eV/Å unless a doubt says otherwise, by our optimiser, in which a learned potential only chooses the next point. Each energy is then a single point from a fresh start, with its total moment held at a whole number. Where a closed shell on a slab had orbitals that polarise easily, or a narrow gap, a start with opposed moments was tried too, and a triplet if that won, if the gap was narrow or, in r²SCAN+rVV10, if one atom had filled and empty levels close together. A molecule with a small gap was tried at other total moments. Other methods began from r²SCAN+rVV10's moments, and on a slab kept an open shell's total. The lowest state is given, and that search can miss a lower one. The values in HSE06-D3(BJ), rev-vdW-DF2 and RPBE are such single points on r²SCAN+rVV10's structures, and not those methods' own minima or saddles. RPBE has no dispersion term, so can put a state that dispersion binds, as it does a large adsorbed molecule, far too high. Short launches in RPBE start each run, seed its spins, and print the charges of r²SCAN+rVV10's orbitals, which they then hold still. Their energies and forces, of which VASP can warn, aren't used. HSE06's exact exchange is on VASP's coarser grid (PRECFOCK = Fast), which by an estimate puts about 1% of such cases off by 0.02 to 0.05 eV, or over 10% of a small value.", "search": "Paths were searched with the potential PET-MAD (PET-MAD-S 1.6, learned from r²SCAN without spin), with D3(BJ) added. From 2 choices of reacting atoms it relaxed 95 poses with the bonds half made, tried to climb from 5 of them to saddles, and drove the bonds from 10 other starts, and found 14 paths, repeats included. 6 of the lowest paths were then tried in DFT. The record gives the lowest, preferring those without side reactions. Each saddle has a negative curvature in DFT, and was followed down on both sides. A lower path, or another reaction altogether, may exist. Beside those counts, a second search from 24 new starts, with another learned potential, offered DFT two further paths. The path that is given came from it. The lowest product was also sought by a second search, from new starts.", "zero_point_terms": "They are harmonic, from the vibrations of 14 atoms at and around the reacting bonds, with all the others held. DFT's are from central differences of 0.03 Å, which soften the turning of an X–H, so that a free H₂'s or HF's reads up to about 200i cm⁻¹. "}, "known_errors": ["This sort of step hasn't been checked against measurements. Where 17 saddles from the same search were set against experiments, mostly for small molecules on silicon and metals, r²SCAN+rVV10's energy from the gas was off by 0.38 eV on average (70% of their mean size), and too low in 16. These checks, and any counts of repeated searches, are from calculations in our DFT code, another code. The quickest 26 of 28 steps that were searched afresh in both codes had the same sort of outcome, though in one a search found only a part of the path. Their r²SCAN+rVV10 barriers and other energies differed by a mean 0.018 eV (under 2%), and by at most 0.05 eV but for two reaction energies (0.13 and 0.28 eV), whose searches probably found different products. The other 2 weren't compared.", "In a random 44 steps with a whole barrier, a harder search from another seed moved that by a mean 0.04 eV (3%), and lowered no highest saddle by over 0.05 eV, but in two it found only a barrier 0.3 or 0.5 eV (5 or 48%) higher. Of eight with a partial or stray path, it lowered one by 1.05 eV (75% of those barriers' mean). Of 11 with no barrier, it gave a saddle in one. ", "Energies are electronic ones, extrapolated to no smearing, with no zero-point, thermal or entropy terms and no spin–orbit coupling. They hold for this slab and coverage, and the slab's size wasn't varied for this case.", "A surface that earlier steps prepared may not be in its lowest form. "], "doubts": ["This is one patch of 1.1 nm² of one glass, whose sites differ from each other and from other patches'."], "reacting_bonds": {"mechanism_searched": "A proton moves from OH to OH, which leaves as H₂O.", "site_and_mechanism": "directly", "bonds_to_form": ["O71–H103"], "bonds_to_break": ["O90–H103"], "bonds_free_to_break_or_stay": ["O71–Al88", "O71–Al89"]}, "outcome": "One saddle was found on the path. The step's largest rise is from the surface before the step to the products apart. Once what leaves is taken away, Cl100 moves by 2.8 Å and bonds to Al89. No path with both motions was calculated, and one may rise higher.", "values": [{"quantity": "barrier", "definition": "The energy of the saddle less that of the surface before the step.", "eV": {"r²SCAN+rVV10": 1.48, "HSE06-D3(BJ)": 1.44, "rev-vdW-DF2": 1.41, "RPBE": 1.25}, "agreement": "The slab's 3 methods with dispersion span 0.07 eV, or 5% of r²SCAN+rVV10's value.", "zero_point_term_to_add_eV": {"r²SCAN+rVV10": 0.0}}, {"quantity": "reverse barrier", "definition": "The energy of the saddle less that of the path's end.", "eV": {"r²SCAN+rVV10": 0.23, "HSE06-D3(BJ)": 0.22, "rev-vdW-DF2": 0.22, "RPBE": 0.07}, "agreement": "The slab's 3 methods with dispersion span 0.01 eV, or 4% of r²SCAN+rVV10's value.", "zero_point_term_to_add_eV": {"r²SCAN+rVV10": -0.02}}, {"quantity": "largest rise", "definition": "Each method's own largest rise from one state to a later one, between the reactants and the products, among the states that it calculated. In r²SCAN+rVV10 it's from the surface before the step to the products apart.", "eV": {"r²SCAN+rVV10": 2.1, "HSE06-D3(BJ)": 1.91, "rev-vdW-DF2": 2.03, "RPBE": 2.03}, "agreement": "The slab's 3 methods with dispersion span 0.19 eV, or 9% of r²SCAN+rVV10's value.", "zero_point_term_to_add_eV": {"r²SCAN+rVV10": -0.1}}, {"quantity": "reaction energy", "definition": "The energy of the products apart less that of the surface before the step. It's negative where the step releases energy. The surface after was relaxed from this path's end, and may not be in its lowest form.", "eV": {"r²SCAN+rVV10": 2.1, "HSE06-D3(BJ)": 1.91, "rev-vdW-DF2": 2.03, "RPBE": 2.03}, "agreement": "The slab's 3 methods with dispersion agree on the sign, and span 0.19 eV, or 9% of r²SCAN+rVV10's value. RPBE, without dispersion, has the same sign as r²SCAN+rVV10.", "zero_point_term_to_add_eV": {"r²SCAN+rVV10": -0.1}}, {"quantity": "reaction energy before anything leaves", "definition": "The energy of the path's end less that of the surface before the step.", "eV": {"r²SCAN+rVV10": 1.24, "HSE06-D3(BJ)": 1.22, "rev-vdW-DF2": 1.19, "RPBE": 1.17}, "agreement": "The slab's 3 methods with dispersion agree on the sign, and span 0.05 eV, or 4% of r²SCAN+rVV10's value. RPBE, without dispersion, has the same sign as r²SCAN+rVV10.", "zero_point_term_to_add_eV": {"r²SCAN+rVV10": 0.02}}, {"quantity": "desorption energy of what leaves", "definition": "The energy of the products apart less that of the path's end. It includes the surface's relaxation afterwards, and no barrier to it was searched for.", "eV": {"r²SCAN+rVV10": 0.86, "HSE06-D3(BJ)": 0.7, "rev-vdW-DF2": 0.84, "RPBE": 0.86}, "agreement": "The slab's 3 methods with dispersion agree on the sign, and span 0.16 eV, or 19% of r²SCAN+rVV10's value. RPBE, without dispersion, has the same sign as r²SCAN+rVV10.", "zero_point_term_to_add_eV": {"r²SCAN+rVV10": -0.12}}], "rate_constants": {"about": "log₁₀ of rates in s⁻¹ over one saddle at one site, by harmonic transition-state theory. Each takes its method's energies, and r²SCAN+rVV10's quantum vibrations of the atoms that the zero-point terms cover, with those under 50 cm⁻¹ raised to that. The spread is that of the methods with dispersion. It isn't the whole error, since tunnelling, other paths, anharmonic motion and the other atoms' entropy are left out. None is given where a barrier is too low for the theory, or from a molecule that the method binds by under 3kT. They haven't been checked against measurements, and aren't rates of growth or etching.", "tables": [{"of": "From the surface before the step over the saddle. The products lie above this saddle, so the whole step can be far slower.", "rates": [{"celsius": 25, "log10_per_second": {"r²SCAN+rVV10": -12.0, "HSE06-D3(BJ)": -11.3, "rev-vdW-DF2": -10.9, "RPBE": -8.1}, "spread_in_decades": 1.1}, {"celsius": 250, "log10_per_second": {"r²SCAN+rVV10": -1.1, "HSE06-D3(BJ)": -0.7, "rev-vdW-DF2": -0.5, "RPBE": 1.1}, "spread_in_decades": 0.6}, {"celsius": 600, "log10_per_second": {"r²SCAN+rVV10": 4.6, "HSE06-D3(BJ)": 4.9, "rev-vdW-DF2": 5.0, "RPBE": 6.0}, "spread_in_decades": 0.4}]}, {"of": "Backwards from the path's end over the saddle.", "rates": [{"celsius": 25, "log10_per_second": {"r²SCAN+rVV10": 9.2, "HSE06-D3(BJ)": 9.5, "rev-vdW-DF2": 9.4, "RPBE": null}, "spread_in_decades": 0.3}, {"celsius": 250, "log10_per_second": {"r²SCAN+rVV10": 11.0, "HSE06-D3(BJ)": 11.1, "rev-vdW-DF2": 11.1, "RPBE": null}, "spread_in_decades": 0.1}, {"celsius": 600, "log10_per_second": {"r²SCAN+rVV10": 11.9, "HSE06-D3(BJ)": 12.0, "rev-vdW-DF2": 12.0, "RPBE": null}, "spread_in_decades": 0.1}]}]}, "notes": ["A separate search over sites and conformers found no product of this equation alone that lies more than 0.05 eV below this path's."], "states": {"about": "All of these are r²SCAN+rVV10's, unless a key names another method. An atom's number is its place in the cell, and a bonded neighbour is any atom within about 1.3 times the sum of the covalent radii, which at a saddle can be a mere contact. Energies count from the surface before the step, with any arriving gas far away. An imaginary wavenumber is from DFT's curvature along a direction that the optimiser's model gave, so its size is roughly a lower limit. Stiff vibrations are the harmonic ones above 1300 cm⁻¹, of the atoms around the reacting bonds alone. A slab's gap and edges are those of the whole thin slab at its k-points, surface states and underside included, so they aren't the material's own. Where a molecule has no bound empty level, its LUMO is a state of its box. The dipole is the whole cell's, and is positive where its positive end is on top. Bader's charges are from VASP's smooth valence density, in basins that critic2 found, and in tests lay up to 0.23 e from those of our DFT code (about 6% of Si's, and 10% of H's). ", "in_order": [{"state": "the surface before the step", "is": "a minimum", "energy_eV": 0.0, "lengths_Å": {"O71–H103": 2.5, "O90–H103": 0.97, "O71–Al88": 1.83, "O71–Al89": 1.89}, "stiff_vibrations_per_cm": [3578, 3807], "bonded_neighbours_Å": {"O71": "H101 0.96, Al88 1.83, Al89 1.89", "Al88": "O82 1.69, O61 1.78, O71 1.83, Cl100 2.13", "Al89": "O56 1.77, O78 1.84, O90 1.85, O81 1.87, O71 1.89", "O90": "H103 0.97, Al89 1.85, Al75 1.88, Al54 2.40", "H103": "O90 0.97"}, "bader_charges_e": {"O71": -1.49, "Al88": 2.46, "Al89": 2.51, "O90": -1.54, "H103": 0.69}, "gap_eV": {"r²SCAN+rVV10": 4.49, "HSE06-D3(BJ)": 5.56}, "band_edges_from_the_vacuum_eV": {"r²SCAN+rVV10": {"highest_filled": -7.58, "lowest_empty": -3.09}, "HSE06-D3(BJ)": {"highest_filled": -8.43, "lowest_empty": -2.87}}, "dipole_e_Å": -0.77}, {"state": "the path's start", "is": "a minimum", "energy_eV": 0.0, "lengths_Å": {"O71–H103": 2.5, "O90–H103": 0.97, "O71–Al88": 1.83, "O71–Al89": 1.89}}, {"state": "the saddle", "is": "a saddle", "energy_eV": 1.48, "lengths_Å": {"O71–H103": 0.98, "O90–H103": 2.2, "O71–Al88": 1.93, "O71–Al89": 2.75}, "angles_deg": {"O90–H103–O71": 108, "Al88–O71–H103": 104, "Al89–O71–H103": 76}, "stiff_vibrations_per_cm": [1566, 3536, 3729], "bonded_neighbours_Å": {"O71": "H101 0.97, H103 0.98, Al88 1.93", "Al88": "O82 1.67, O61 1.75, O71 1.93, Cl100 2.11", "Al89": "O56 1.73, O90 1.74, O81 1.77, O78 1.82", "O90": "Al89 1.74, Al75 1.83, Al54 1.97", "H103": "O71 0.98"}, "bader_charges_e": {"O71": -1.37, "Al88": 2.45, "Al89": 2.48, "O90": -1.65, "H103": 0.7}, "gap_eV": {"r²SCAN+rVV10": 4.5, "HSE06-D3(BJ)": 5.53}, "dipole_e_Å": -0.49}, {"state": "the path's end", "is": "a minimum", "energy_eV": 1.24, "lengths_Å": {"O71–H103": 0.97, "O90–H103": 3.55, "O71–Al88": 1.9, "O71–Al89": 2.63}, "stiff_vibrations_per_cm": [1611, 3066, 3720], "bonded_neighbours_Å": {"O71": "H103 0.97, H101 1.00, Al88 1.90", "Al88": "O82 1.68, O61 1.76, O71 1.90, Cl100 2.09", "Al89": "O90 1.73, O56 1.75, O81 1.79, O78 1.83", "O90": "Al89 1.73, Al75 1.81, Al54 1.92", "H103": "O71 0.97"}, "bader_charges_e": {"O71": -1.4, "Al88": 2.46, "Al89": 2.48, "O90": -1.65, "H103": 0.69}, "gap_eV": {"r²SCAN+rVV10": 4.52, "HSE06-D3(BJ)": 5.55}, "dipole_e_Å": -0.76}, {"state": "the surface after the step", "is": "a minimum", "bonded_neighbours_Å": {"Al88": "O82 1.70, O61 1.75, O50 2.02, O56 2.04, Cl100 2.28", "Al89": "O90 1.75, O81 1.82, O78 1.85, O56 1.89, Cl100 2.32", "O90": "Al89 1.75, Al75 1.77, Al54 1.83"}, "bader_charges_e": {"Al88": 2.48, "Al89": 2.49, "O90": -1.64}, "gap_eV": {"r²SCAN+rVV10": 4.41, "HSE06-D3(BJ)": 5.42}, "band_edges_from_the_vacuum_eV": {"r²SCAN+rVV10": {"highest_filled": -7.73, "lowest_empty": -3.32}, "HSE06-D3(BJ)": {"highest_filled": -8.55, "lowest_empty": -3.14}}, "dipole_e_Å": -0.99, "other_bonds_since_the_reactants": "O50–Al88, O56–Al88 and Al89–Cl100 formed"}, {"state": "the leaving gas", "is": "a molecule of H₂O", "lengths_Å": {"O71–H103": 0.96}, "stiff_vibrations_per_cm": [1636, 3785, 3889], "bonded_neighbours_Å": {"O71": "H101 0.96, H103 0.96", "H103": "O71 0.96"}, "bader_charges_e": {"O71": -1.25, "H103": 0.62}, "homo_lumo_gap_eV": {"r²SCAN+rVV10": 7.19, "HSE06-D3(BJ)": 7.96}}]}, "structures": {"about": "Positions in Å of the reacting groups and the atoms that hold them, with the vacuum along +z. The minima and saddles are r²SCAN+rVV10's. The slab is periodic in its plane, so two bonded atoms may be printed a cell apart.", "the path's start": "Al54 10.01 4.61 13.76; O56 8.54 5.65 13.51; O61 11.05 5.58 14.77; O71 8.80 6.86 15.99; Al75 8.64 2.54 15.07; O78 6.46 7.09 14.84; O81 6.09 4.67 14.91; O82 11.54 8.09 15.61; Al88 10.62 6.75 16.05; Al89 7.65 5.70 15.03; O90 8.65 4.31 15.71; Cl100 10.88 5.69 17.89; H101 8.40 7.66 16.33; H103 9.13 4.45 16.54", "the saddle": "Al54 9.91 4.66 13.91; O56 8.54 5.87 13.45; O61 11.09 5.63 14.82; O71 9.07 6.81 16.56; Al75 8.68 2.63 15.08; O78 6.50 6.99 14.86; O81 5.94 4.59 14.84; O82 11.58 8.18 15.66; Al88 10.96 6.71 16.20; Al89 7.49 5.46 14.76; O90 8.70 4.42 15.44; Cl100 11.53 5.81 18.02; H101 8.79 7.54 17.14; H103 8.88 5.96 17.00", "the path's end": "Al54 9.91 4.66 13.92; O56 8.54 5.90 13.46; O61 11.09 5.64 14.83; O71 9.00 7.34 15.99; Al75 8.70 2.63 15.07; O78 6.49 7.02 14.86; O81 5.98 4.60 14.85; O82 11.62 8.16 15.63; Al88 10.81 6.78 16.14; Al89 7.52 5.51 14.83; O90 8.72 4.40 15.40; Cl100 10.81 6.05 18.10; H101 8.92 8.07 15.31; H103 8.64 7.65 16.84"}, "run_times": ["search for the lowest product with the learned potential PET-MAD and D3(BJ), 3 runs (101 to 103 atoms): 260 to 469 s each on 16 vCPUs (AMD EPYC, Intel Xeon).", "r²SCAN+rVV10 relaxation in VASP, with the learned potential PET-MAD choosing the steps, 11 runs (99 to 103 atoms): 199 to 701 s each on 32 vCPUs (AMD EPYC, Intel Xeon).", "r²SCAN+rVV10 single point in VASP, after a rough start in RPBE, 16 runs (99 to 103 atoms): 150 to 736 s each on 32 vCPUs (AMD EPYC, Intel Xeon).", "r²SCAN+rVV10 relaxation of a molecule in VASP, with the learned potential PET-MAD choosing the steps, 2 runs (2 to 3 atoms): 57 to 64 s each on 8 vCPUs (AMD EPYC).", "r²SCAN+rVV10 single point of a molecule in VASP, after a rough start in RPBE, 2 runs (2 to 3 atoms): 91 to 101 s each on 8 vCPUs (AMD EPYC).", "relaxations with the learned potential PET-MAD and D3(BJ), 2 runs (100 to 103 atoms): 97 to 357 s each on 8 vCPUs (AMD EPYC).", "search for the step's paths with the learned potential PET-MAD and D3(BJ) (103 atoms): 2,745 s on 16 vCPUs (AMD EPYC).", "starts for a second search with the learned potential PET-MAD and D3(BJ) (103 atoms): 555 s on 8 vCPUs (AMD EPYC).", "searches for saddles and their ends with a learned potential, and not DFT (103 atoms): 31 s on one shared H100.", "single points on a second search's paths with the learned potential PET-MAD and D3(BJ) (103 atoms): 114 s on 4 vCPUs (Intel Xeon).", "r²SCAN+rVV10 search for saddles and their ends in VASP, with the learned potential PET-MAD choosing the steps (103 atoms): 10,095 s on 32 vCPUs (Intel Xeon).", "first guesses at the step's saddles with the learned potential PET-MAD and D3(BJ) (103 atoms): 290 s on 16 vCPUs (Intel Xeon).", "relaxations with a learned potential, and not DFT (100 atoms): 16 s on one shared H100.", "checks of the proposed structures with the learned potential PET-MAD and D3(BJ) (103 atoms): 57 s on 8 vCPUs (AMD EPYC).", "rev-vdW-DF2 single point of a molecule in VASP, after a rough start in RPBE (3 atoms): 28 s on 8 vCPUs (AMD EPYC).", "RPBE single point of a molecule in VASP, after a rough start in RPBE (3 atoms): 18 s on 8 vCPUs (AMD EPYC).", "HSE06-D3(BJ) single point of a molecule in VASP, after a rough start in RPBE (3 atoms): 31 s on 8 vCPUs (AMD EPYC).", "rev-vdW-DF2 single point in VASP, after a rough start in RPBE, 4 runs (100 to 103 atoms): 128 to 338 s each on 16 vCPUs (AMD EPYC, Intel Xeon).", "RPBE single point in VASP, after a rough start in RPBE, 4 runs (100 to 103 atoms): 114 to 296 s each on 16 vCPUs (AMD EPYC, Intel Xeon).", "HSE06-D3(BJ) single point in VASP, after a rough start in RPBE, 4 runs (100 to 103 atoms): 319 to 639 s each on 32 vCPUs (AMD EPYC, Intel Xeon).", "r²SCAN+rVV10 force constants by finite differences in VASP, 4 runs (100 to 103 atoms): 3,140 to 5,205 s each on 32 vCPUs (AMD EPYC, Intel Xeon).", "r²SCAN+rVV10 force constants by finite differences in VASP (3 atoms): 364 s on 8 vCPUs (AMD EPYC)."]}